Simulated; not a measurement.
{"formula": "Y2InGa9", "space_group": "P4/mmm", "property": "orbital make-up of the electronic states", "method": {"name": "r²SCAN, with Löwdin's projections of the states", "program": "our DFT code", "known_error": "In our tests on 61 crystals, our DFT code and VASP agreed within 0.05 eV on a centre and 1 point on a share nine times in ten, but another choice of orbitals often changes a share by 10 to 60% of itself, and typically moves a centre by 0.1 eV, or by 0.3 for an early metal's d and 0.7 for a metal's p."}, "notes": ["Our DFT code projects the states on free atoms' orbitals, made orthogonal by Löwdin's method, and our own script averages over energy, so counts and shares are approximate.", "A shell's centre is the mean energy of the middle 80% of its filled states, over all its element's atoms, and its marks are the means around their 10% and 90% points. Its count includes its share of the bonds, so a formally empty shell has one too.", "Energies are from the Fermi level, and states are counted down to −17 eV. A shell may have gaps between its marks, so its centre is a mean and needn't be a level. Weight in a distant band can pull a mark far out, and the centre too.", "Densities of states are of both spins, and are converged to about 5%, except beside narrow peaks and in dips. Those at the Fermi level are averaged over about 0.1 eV, so beside a steep edge they take in its tail.", "The rest of the states lies in shells that aren't named, such as most elements' outer s, or in no orbital, as between the atoms. Most metals' empty p shells aren't projected on, so their neighbours' counts and shares take in part of that weight.", "The d shell of Y is wide enough to take in part of the neighbours' states, so its weight in the filled states and at the Fermi level can be too high.", "These states are calculated without spin–orbit coupling, which would split In 5p."], "structure": {"cell": {"a": 4.238, "c": 13.072}, "sites": [["Y", "2g", 0, 0, 0.3374], ["In", "1a", 0, 0, 0], ["Ga", "1c", 0.5, 0.5, 0], ["Ga", "2e", 0, 0.5, 0.5], ["Ga", "2h", 0.5, 0.5, 0.344], ["Ga", "4i", 0, 0.5, 0.1673]], "relaxed_in": "r²SCAN", "starting_structure": "a calculated one from the Alexandria database"}, "values": {"filled_shells": {"Y 4d": {"electrons_per_atom": 2.4, "centre_eV": -2.74, "lower_mark_eV": -6.7, "upper_mark_eV": -0.5}, "In 5s": {"electrons_per_atom": 1.1, "centre_eV": -4.68, "lower_mark_eV": -9.9, "upper_mark_eV": -0.5}, "In 5p": {"electrons_per_atom": 1.7, "centre_eV": -4.98, "lower_mark_eV": -9.4, "upper_mark_eV": -1.1}, "Ga 4s": {"electrons_per_atom": 1.2, "centre_eV": -5.73, "lower_mark_eV": -9.4, "upper_mark_eV": -1.6}, "Ga 4p": {"electrons_per_atom": 1.9, "centre_eV": -3.52, "lower_mark_eV": -8.3, "upper_mark_eV": -0.7}}, "states_at_the_fermi_level_per_eV_per_atom": 0.43, "mean_states_per_eV_per_atom_in_ranges_from_the_fermi_level": {"−1.5 to 0 eV": 0.4, "−0.3 to 0 eV": 0.41, "0 to 0.3 eV": 0.43, "0 to 1.5 eV": 0.43}, "shares_at_the_fermi_level_percent": {"Ga 4p": 51, "Y 4d": 20, "Ga 4s": 19, "In 5p": 4, "In 5s": 3, "the rest": 3}, "states_at_the_fermi_level_per_eV_per_atom_of_its_element": {"Y 4d": 0.52, "In 5s": 0.18, "In 5p": 0.18, "Ga 4s": 0.11, "Ga 4p": 0.29}}, "ground_state": {"method": "r²SCAN", "program": "our DFT code", "energy_above_hull_meV_per_atom": 129, "magnetic_order": "none"}, "notes_on_the_results": {"notes": ["Within 1.5 eV of the Fermi level the density of states, per eV and atom and averaged over about 0.1 eV, is highest (0.53) at the lower end of that range. Within 1.5 eV of the Fermi level it is lowest (0.31) at −0.75 eV."]}, "run_times": {"this_property": ["Our DFT code, r²SCAN single point with density of states (12 atoms, 243 k-points, 1,280-point k-mesh for the density of states): 19 s on 16 vCPUs (Intel Xeon)."]}}